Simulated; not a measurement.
{"formula": "ScHTe", "space_group": "P-6m2", "property": "refractive index and optical absorption", "method": {"name": "r²SCAN by independent particles, moved to HSE06's gap, without excitons, local fields, phonons or spin–orbit coupling", "program": "dft", "known_error": "In our tests on 54 crystals with direct gaps over 1.2 eV, it missed the refractive index measured below the gap by 3% on average, while Abbe numbers were about a quarter too high, and absorption near the edge was often only half the measured."}, "notes": ["If p, d or f levels of Te form a band edge, spin–orbit coupling mixes them, which can shrink the spread between polarisations.", "The onsets share the error of HSE06's gap. In our tests on 150 semiconductors to which it gave 1 to 4 eV, HSE06 missed the measured gap by 0.3 eV on average, and was up to about 1 eV too narrow in ionic ones."], "caution": "Some of these results are doubtful; see the notes after them.", "structure": {"cell": {"a": 3.795, "c": 4.017}, "sites": [["Sc", "1a", 0, 0, 0], ["H", "1c", "1/3", "2/3", 0], ["Te", "1f", "2/3", "1/3", 0.5]], "relaxed_in": "r²SCAN", "starting_structure": "a calculated one, made by putting other elements into a structure from the Materials Project or the Crystallography Open Database and relaxing it with the learned potential PET-OMat"}, "values": {"refractive_index_at_long_wavelengths": 3.58, "electronic_permittivity": 12.8, "refractive_index_at_589_nm": 4.36, "refractive_index_at_589_nm_by_polarisation": {"across c": 3.91, "along c": 5.15}, "birefringence_at_long_wavelengths": 0.198, "birefringence_at_589_nm": 1.233, "abbe_number": null, "onset_of_direct_absorption_at_1_per_μm_eV": 1.2, "onset_above_band_gap_eV": 0.05, "onset_of_direct_absorption_at_10_per_μm_eV": 2.03, "direct_absorption_at_589_nm_per_μm": 14, "efficiency_of_an_ideal_solar_cell_0.5_μm_thick_by_direct_absorption_percent": 31.3}, "ground_state": {"method": "r²SCAN", "program": "dft", "energy_above_hull_meV_per_atom": 14, "magnetic_order": "none"}, "notes_on_the_results": {"notes": ["Every transition is moved up by 0.34 eV, which makes the least direct gap 1.19 eV, as in HSE06. The band gap in HSE06 is 1.16 eV, and without phonons nothing is absorbed between the two.", "The transition across r²SCAN's least direct gap, at A, is allowed: its Kane energy 2|p|²/m is 6.06 eV, as a mean over polarisations (9.1 across c and 0.00 along c). That is summed over the 2 transitions within about 0.03 eV of the lowest.", "Some polarisation reaches 1 per μm at 1.19 eV, and at 1.88 eV all of them do, a spread of 0.69 eV. By axis, it is first reached at 1.19 eV across c and 1.88 eV along c.", "Up to 8 eV, the mean ε₂, smoothed by 0.1 eV, has peaks of 19 at 2.9 eV and 19 at 4.4 eV.", "Light of 589 nm lies above the direct gap, so the index there is the real part of a complex one, which we haven't tested and which can change fast with the wavelength. The mean index rises by 0.4004 from 656 to 486 nm, for an Abbe number of 8.4, which doesn't count, since the crystal absorbs at or near those wavelengths.", "Sunlight (AM1.5G) offers 42.0 mA/cm² above the band gap of 1.16 eV, of which a film 500 nm thick on a mirror, with no reflection at its front, absorbs 39.4. With only the radiative loss of a perfect absorber with that gap, a film's efficiency would be 31.3%.", "Spin–orbit coupling, which is left out, narrows the least direct gap by 0.08 eV, and may move the onsets by as much.", "The remaining notes are on the crystal's structure and ground state.", "Without spin–orbit coupling, a narrow gap in r²SCAN of a compound of Sb, Te, Hg or Tl can be too wide as well as too narrow."]}, "run_times": {"this_property": ["HSE06 single point with band energies (3 atoms, 7×7×7 k-mesh, bands at 2 k-points): 6 s on 16 vCPUs (AMD EPYC).", "r²SCAN single point with independent-particle optics (3 atoms, 9×9×9 k-mesh, 30 bands, k·p interpolation between the k-points): 21 s on 4 vCPUs (Intel Xeon).", "r²SCAN single point with independent-particle optics (3 atoms, 9×9×9 k-mesh, 1 k-point for the optics, 10 empty bands): 8 s on 4 vCPUs (Intel Xeon).", "Together these used 3.5 vCPU-minutes."]}}